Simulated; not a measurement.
{"formula": "Zr4VZn3", "space_group": "P4/mmm", "property": "electric field gradients and quadrupole couplings", "method": {"name": "r²SCAN", "program": "dft", "known_error": "In our tests on 74 crystals, none a known magnet or with a U, 83 quadrupole couplings lay typically 10% from the measured ones, but small ones can be far off, and in four salts with nearly degenerate d orbitals Fe's Mössbauer splittings were mostly 1.6 to 3 times too large."}, "notes": ["The gradients are for atoms at rest. Vzz is the tensor's principal value of largest size. A coupling is the size of eQVzz/h, for the isotope's tabulated quadrupole moment Q (Stone, IAEA, INDC(NDS)-0833, 2021). A site's number counts its element's sites in the structure's order.", "The gradients are those of the magnetic state, whose order, uneven filling of the orbitals or slight distortion can give a site a gradient or an asymmetry that the structure's symmetry forbids. Where it makes a site's atoms differ, the largest is given. An NQR line leaves out the hyperfine field of that order, which would split it.", "The remaining notes are on the crystal's structure and ground state.", "r²SCAN can give a metal moments that are too large, or that the real one lacks, and can choose the wrong order."], "caution": "Some of these results are doubtful; see the notes after them.", "values": {"sites": {"Zr1": {"Vzz_1e21_V_per_m2": -0.4, "asymmetry": 0.0, "isotope": "91Zr", "quadrupole_coupling_size_MHz": 1.71, "highest_NQR_line_MHz": 0.513}, "Zr2": {"Vzz_1e21_V_per_m2": -0.06, "asymmetry": 0.0, "isotope": "91Zr", "quadrupole_coupling_size_MHz": 0.266, "highest_NQR_line_MHz": 0.08}, "V": {"Vzz_1e21_V_per_m2": 2.37, "asymmetry": 0.0, "Vzz_axis": "along c", "isotope": "51V", "quadrupole_coupling_size_MHz": 2.98, "highest_NQR_line_MHz": 0.638}, "Zn1": {"Vzz_1e21_V_per_m2": -0.03}, "Zn2": {"Vzz_1e21_V_per_m2": -0.09, "asymmetry": 0.0, "isotope": "67Zn", "quadrupole_coupling_size_MHz": 0.274, "highest_NQR_line_MHz": 0.082}}}, "structure": {"cell": {"a": 3.346, "c": 13.336}, "sites": [["Zr", "2g", 0, 0, 0.1277], ["Zr", "2g", 0, 0, 0.3762], ["V", "1c", 0.5, 0.5, 0], ["Zn", "1d", 0.5, 0.5, 0.5], ["Zn", "2h", 0.5, 0.5, 0.2517]], "relaxed_in": "r²SCAN", "starting_structure": "a calculated one from the Alexandria database"}, "ground_state": {"method": "r²SCAN", "program": "dft", "energy_above_hull_meV_per_atom": 0, "magnetic_order": "antiferromagnetic"}, "notes_on_the_results": {"notes": ["By Löwdin's projections, V's d orbitals hold 3.81 electrons, and dxy + dx²−y² − (dxz + dyz)/2 − dz² is +0.01, with z along the axis of Vzz. These counts move charge from anions to cations, so they compare only between sites with like neighbours, and to about 0.03 electron. A positive imbalance makes Vzz more positive, but uneven p orbitals, which aren't counted, often outweigh it.", "At Zr1, Zr2, Zn1 and Zn2, a coarser mesh of k-points may change the gradient by up to a quarter, or by 0.04 × 10²¹ V/m² where it is small.", "At Zn1 the asymmetry comes out as 0.00, and 67Zn's coupling and highest NQR line as 0.094 and 0.028 MHz. Only Vzz is given as a value, and it shows only that the gradient is near zero, since in a metal so small a one may be mostly the k-mesh's noise."]}, "run_times": {"this_property": ["r²SCAN single point with electric field gradients, 2 runs (16 atoms, spin-polarised): 19 s (288 k-points) and 39 s (726 k-points) on 16 vCPUs (AMD EPYC).", "r²SCAN single point (16 atoms, 512 k-points, spin-polarised): 31 s on 16 vCPUs (AMD EPYC).", "Together these used 24 vCPU-minutes."]}}